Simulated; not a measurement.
{"material": "amorphous Ge₆₈Ti₃₂ oxide", "nominal_atomic_percent": {"Ge": 22.67, "O": 66.67, "Ti": 10.67}, "how_its_cells_were_made": "The learned potential PET-MAD-S 1.6 cooled 6 melts of about 102 atoms (starting temperature 3300 to 4000 K) at 73 to 89 K/ps, with its pressure corrected to DFT's, to 45% of their starting temperature, and then to 300 K in a few ps. VASP, in r²SCAN+rVV10 without spin, then relaxed each glass's atoms and volume at 0 K. Springs kept the hot anions from pairing. So fast a quench leaves more disorder than a real glass has, and the composition may really crystallise or unmix.", "cell": "Number 2 of 6. One cell's values scatter about the glass's.", "atoms_in_the_cell": {"Ge": 23, "O": 68, "Ti": 11}, "structure": {"method": "A learned potential's quench, last relaxed in r²SCAN+rVV10 by our DFT code.", "cubic_cell_side_angstrom": 11.251, "positions_angstrom": {"Ge": [[5.03, 10.22, 5.12], [7.72, 2.9, 11.04], [10.65, 6.13, 0.77], [0.67, 0.13, 3.94], [5.94, 10.2, 9.94], [5.4, 4.4, 6.58], [1.5, 0.54, 0.87], [3.1, 1.18, 5.6], [8.6, 0.21, 9.73], [2.55, 1.55, 8.59], [5.41, 5.63, 3.75], [5.77, 7.45, 1.44], [7.84, 3.17, 5.37], [7.81, 5.23, 1.89], [4.01, 5.99, 10.61], [3.5, 6.4, 7.7], [10.43, 7.24, 8.85], [1.17, 3.23, 6.52], [6.45, 4.42, 8.99], [3.34, 3.81, 1.83], [2.45, 8.79, 6.15], [9.29, 1.52, 3.06], [6.17, 8.51, 7.47]], "O": [[2.89, 6.52, 9.37], [2.77, 9.47, 7.74], [8.38, 0.14, 2.53], [8.34, 2.79, 3.74], [10.49, 7.23, 10.63], [5.46, 5.6, 9.8], [9.67, 0.46, 8.39], [6.09, 3.33, 5.34], [4.36, 7.51, 0.31], [5.06, 7.19, 3.0], [5.13, 5.79, 5.42], [7.96, 4.1, 9.77], [9.27, 6.17, 1.85], [5.71, 3.21, 7.99], [0.19, 9.73, 3.7], [10.84, 4.53, 0.12], [3.32, 4.77, 0.35], [8.98, 10.04, 10.7], [0.44, 6.51, 7.94], [1.66, 3.79, 2.28], [8.27, 1.72, 6.25], [3.6, 9.17, 4.91], [3.55, 0.99, 7.26], [3.69, 1.69, 9.86], [4.39, 4.41, 3.06], [1.32, 2.09, 0.08], [0.61, 7.39, 4.32], [2.3, 8.83, 1.71], [3.78, 4.75, 7.32], [1.72, 0.09, 5.34], [4.28, 9.63, 9.92], [8.85, 8.79, 3.82], [1.57, 0.77, 2.61], [8.09, 3.62, 1.32], [3.02, 11.07, 0.42], [0.71, 8.95, 6.43], [5.77, 11.12, 0.21], [2.43, 2.77, 5.34], [6.7, 8.78, 9.13], [10.66, 9.01, 8.87], [1.78, 3.07, 8.17], [1.31, 0.29, 8.79], [8.92, 6.53, 8.43], [10.38, 2.19, 1.91], [8.78, 1.55, 10.85], [0.11, 10.93, 0.32], [6.56, 5.98, 0.9], [6.0, 2.65, 10.95], [11.11, 2.09, 6.57], [5.71, 10.04, 6.72], [9.77, 10.31, 5.97], [6.23, 9.91, 3.92], [4.7, 7.61, 7.52], [10.45, 1.01, 4.33], [0.65, 4.75, 5.89], [7.33, 7.78, 6.4], [4.48, 0.6, 4.72], [6.88, 8.78, 1.43], [9.92, 7.17, 5.98], [6.69, 5.43, 7.5], [1.51, 9.11, 10.25], [6.95, 0.16, 9.12], [0.83, 6.49, 1.66], [8.65, 4.61, 5.93], [3.91, 2.19, 1.51], [7.14, 5.31, 3.5], [10.64, 8.63, 1.46], [2.45, 6.99, 6.36]], "Ti": [[3.03, 9.25, 11.23], [10.25, 8.88, 5.04], [1.15, 9.78, 8.47], [0.37, 3.22, 1.12], [7.66, 9.73, 2.86], [9.79, 0.85, 6.62], [0.49, 6.53, 6.03], [0.85, 8.13, 2.52], [4.69, 1.39, 0.07], [8.33, 6.28, 6.72], [10.64, 9.36, 11.06]]}}, "density": {"method": "The volume that VASP's r²SCAN+rVV10 gave after the learned potential's quench.", "known_error": "It was 4% from the measured density (root mean square) in 45 oxide glasses and dense films.", "g_per_cm3": 3.83}, "thermal_conductivity": {"method": "Calculated by the harmonic theory of Allen and Feldman, in r²SCAN+rVV10 without spin, by our plane-wave PAW DFT code. That relaxed the cell's atoms again at its volume, to 0.003 eV/Å, and found its force constants by perturbation theory, at 500 eV and Γ. They were interpolated to 4×4×4 wavevectors, with the long-ranged forces of the Born charges. A mode's diffusivity sums its couplings to the others by the heat flux, and we gave that sum's delta function a Gaussian's standard deviation of 1.1 meV, which is four spacings of the lower half of the modes. The modes have Bose–Einstein statistics, and the structure is frozen at every temperature. Anharmonicity, the long free paths of sound waves, any electrons' heat and a film's interfaces are left out.", "known_error": "It usually reads low, and it failed its check on films. For about 55 bulk oxide glasses at room temperature, it gave a median 0.8 of the measured value, and 0.65 to 1.1 for eight in ten. About a quarter of those were measured as diffusivities, which we multiplied by our own heat capacities. For 19 oxide and nitride films the median was 0.8 too, but that range was 0.5 to 1.6, and it predicted the changes between one laboratory's films no better than assuming none. In–Zn and In–Ga–Zn oxides read 0.45 to 0.75, and no oxide of Hf or Zr could be checked. Other temperatures are nearly unchecked, and the cold values can be much lower still, as Si₃N₄'s was at 100 K.", "at_300_k_w_per_m_k": 0.691, "along_x_y_and_z_at_300_k_w_per_m_k": [0.664, 0.71, 0.698], "by_temperature_w_per_m_k": {"100 K": 0.391, "150 K": 0.513, "200 K": 0.592, "250 K": 0.649, "300 K": 0.691, "400 K": 0.746, "500 K": 0.779, "600 K": 0.8}}, "dielectric_response": {"method": "Perturbation theory in r²SCAN+rVV10 by our DFT code, on a shifted 2×2×2 mesh, with the ions' part from the harmonic modes at Γ. One soft mode can dominate that part in a cell.", "known_error": "These weren't themselves checked against measurements. In 356 oxide cells both constants were a median 2% above those of a method in VASP, whose static constant erred by about 25% against measured oxides. That one was 1.6 to 1.8 times too high for five of nine films with much La or Zr, and only 0.4 to 0.6 of the four highest measured constants, those of Nb₂O₅, SrTa₂O₆, LaLuO₃ and a bismuth borate.", "electronic_dielectric_constant": 3.37, "static_dielectric_constant": 9.4, "mean_born_charges_e": {"Ge": 3.56, "O": -1.93, "Ti": 4.49}}, "run_times": ["r²SCAN+rVV10 relaxation, perturbation theory with a field and Allen–Feldman sums in our DFT code (102 atoms): 677 s on 16 vCPUs (AMD EPYC)."]}